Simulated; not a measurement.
{"formula": "Na2MnSn2S6", "space_group": "C2/m", "property": "magnetocrystalline anisotropy and orbital moments", "method": {"name": "r²SCAN with spin–orbit coupling, in the projected form, by second variation", "program": "dft", "known_error": "On insulators with first-row d³ or high-spin d⁵ ions in our tests, it missed the measured anisotropy by up to 0.35 meV per magnetic atom. On eight of those in the DFT code, second variation missed by up to 0.13 meV, which was half of that crystal's measured value, and gave the wrong sign for one with a tiny anisotropy. r²SCAN has no unique form for spins that can tilt. On 60 random magnets with small cells, in the DFT code but with older PAW data and coarser k-meshes, the spin–orbit part in its multicollinear form, which we trust less, differed from the projected form's by a median of 21%, and had the other sign for 6. In the projected form, second variation came within 10% of self-consistent runs for 56 of the 58 of those that had both."}, "notes": ["These values belong to the calculated collinear order, which may well not be the real one, and another order would have others.", "The anisotropy is for 0 K, and includes the dipolar energy. We haven't tested the orbital moments against measurements.", "The remaining notes are on the crystal's structure and ground state.", "r²SCAN can choose the wrong magnetic order, or give one to a crystal that really has none."], "caution": "Some of these results are doubtful; see the notes after them.", "values": {"anisotropy_constant_MJ_per_m3": 0.017, "anisotropy_energy_meV_per_magnetic_atom": 0.026, "easy_axis": "[0.76 1 0.14]", "hard_axis": "[0.94 −0.19 1]", "direction_is_clear_of_the_known_error": false, "orbital_moments_μB": {"spins along [0.76 1 0.14]": {"Mn": 0.005}, "spins along [1 −0.26 −0.84]": {"Mn": 0.004}}}, "structure": {"cell": {"a": 6.448, "b": 11.168, "c": 7.104, "beta": 107.74}, "sites": [["Na", "4g", 0, 0.1646, 0], ["Mn", "2c", 0, 0, 0.5], ["Sn", "4h", 0, 0.332, 0.5], ["S", "4i", 0.2668, 0, 0.2925], ["S", "8j", 0.2395, 0.171, 0.7141]], "relaxed_in": "r²SCAN", "starting_structure": "a calculated one from the Alexandria database"}, "ground_state": {"method": "r²SCAN", "program": "dft", "energy_above_hull_meV_per_atom": 0, "magnetic_order": "antiferromagnetic"}, "notes_on_the_results": {"notes": ["In the calculated order, spins are opposed in 2/3 of the Mn–Mn pairs at 6.45 Å and in none at 7.10 Å. The real crystal's pattern can be another.", "Spin–orbit coupling is added to the collinear state by second variation. In r²SCAN the spin moments within atomic spheres are Mn ±4.37 μB. Without spin–orbit coupling, and on a rough k-mesh, the gap is about 0.9 eV.", "The easiest direction comes out as [0.76 1 0.14]. Spins along [1 −0.26 −0.84] cost 0.0258 meV per magnetic atom more, and along [0.94 −0.19 1], the hardest, 0.0425. The barrier between the first two is K = 0.0170 MJ/m³. K is less than semilocal functionals usually miss by in an insulator, so which direction is easier isn't settled. The order has less symmetry than the crystal, and this is for the domain whose spins are reversed by the shortest step along [1 −1 0] and kept by that along [110].", "In meV per magnetic atom, the energy along [1 −0.26 −0.84] less that along [0.76 1 0.14] is made of +0.0118 from spin–orbit coupling in second variation and +0.0140 from the dipolar fields between the atoms (without a sample's shape). Half the change in each element's spin–orbit energy is Na +0.0000, Mn +0.0008, Sn −0.0006, S +0.0114. That splits what two elements cause together equally between them, and would add up to the first part if second order were exact.", "Orbital moments are means over a site's atoms, projected on orthogonalised (Löwdin) atomic orbitals, in second variation, and positive where parallel to the atom's spin.", "The dipolar part is summed over the spin density of the run without spin–orbit coupling. It leaves out each atom's field on itself, taking an atom to be all the points that lie nearest to it. With touching spheres as the atoms, it would be +0.0143 meV per magnetic atom, in place of +0.0140.", "In its projected form, r²SCAN sees the spin density only along the direction that is being tested, so a tilt of the spins away from that direction has no exchange field.", "The finest k-mesh has 288 points, with a smearing of 0.05 eV. The directions are compared by their free energies at that smearing. The PAW data and the cutoff, of 528 eV, are the defaults of the DFT code.", "The remaining notes are on the crystal's structure and ground state.", "Without a U, the gap in r²SCAN of a compound with moments on an open d shell can be several times too narrow."]}, "run_times": {"this_property": ["r²SCAN single point (22 atoms, 36 k-points, spin-polarised): 23 s on 8 vCPUs (Intel Xeon).", "NumPy and SciPy, dipolar sum over the spin density: 12 s on 8 vCPUs (Intel Xeon).", "r²SCAN single point with force-theorem magnetic anisotropy, continued from the converged state, 2 runs (22 atoms, 36 k-points, spin-polarised): 3.3 min and 7.5 min (288-point k-mesh for the non-self-consistent bands) on 8 vCPUs (Intel Xeon).", "Together these used 91 vCPU-minutes."]}}